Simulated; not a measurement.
{"formula": "HfZr2Ni9", "space_group": "P4/mmm", "property": "plasma frequency and Fermi velocity", "method": {"name": "r²SCAN", "program": "The DFT code and BoltzTraP2 26.3.1", "known_error": "In our tests on 28 metals, its plasma frequencies missed the measured ones by 13% in the median and were mostly too high, most of all in the magnets Fe and FeSn, at 1.7 and 2.6 times the measured."}, "notes": ["BoltzTraP2 interpolated the bands from 5759 irreducible k-points. The sums over the Fermi surface are at 300 K, without spin–orbit coupling. The plasma frequency is Drude's, unscreened. All electrons are taken to have one mean free path λ, which isn't calculated. Correlations that make electrons heavier are left out."], "structure": {"cell": {"a": 3.708, "c": 11.138}, "sites": [["Hf", "1a", 0, 0, 0], ["Zr", "2g", 0, 0, 0.3328], ["Ni", "1c", 0.5, 0.5, 0], ["Ni", "2e", 0, 0.5, 0.5], ["Ni", "2h", 0.5, 0.5, 0.3327], ["Ni", "4i", 0, 0.5, 0.1656]], "relaxed_in": "r²SCAN", "starting_structure": "a calculated one from the Alexandria database"}, "values": {"plasma_frequency_eV": 2.26, "rms_fermi_velocity_1e5_m_per_s": 3.25, "resistivity_times_mean_free_path_1e-16_ohm_m2": 52.5, "lowest_plasma_frequency_eV": 2.26, "highest_plasma_frequency_eV": 2.27, "resistivity_times_mean_free_path_along_best_axis_1e-16_ohm_m2": 49.4, "resistivity_times_mean_free_path_along_worst_axis_1e-16_ohm_m2": 60.0}, "ground_state": {"method": "r²SCAN", "program": "dft", "energy_above_hull_meV_per_atom": 44, "magnetic_order": "none"}, "notes_on_the_results": {"notes": ["The plasma frequency is 2.26 eV in the ab plane and 2.27 along c, with a root mean square of 2.26. On their own k-mesh, these sums have 0.24 states per eV and atom at the Fermi level.", "The resistivity times λ is 49.4 × 10⁻¹⁶ Ω m² in the ab plane and 60.0 along c, with a harmonic mean of 52.5.", "The remaining notes are on the crystal's structure and ground state.", "Spin–orbit coupling takes the ground state's density of states at the Fermi level from 0.25 to 0.11 per eV per atom."]}, "run_times": {"this_property": ["r²SCAN single point with band energies (12 atoms, 288 k-points, bands at 60 k-points): 71 s on 4 vCPUs (Intel Xeon).", "r²SCAN single point with band energies, 20 runs (12 atoms, 288 k-points): from 13 s (bands at 140 k-points) to 37 s (bands at 720 k-points) on 16 vCPUs, summing to 7.7 min.", "BoltzTraP2, band interpolation and Boltzmann transport, 5 runs (12 atoms, 9 bands): from 18 s (355 irreducible k-points) to 62 s (2,166 irreducible k-points) on 4 vCPUs (Intel Xeon), summing to 2.5 min.", "BoltzTraP2, band interpolation and Boltzmann transport (12 atoms, 9 bands, 5,759 irreducible k-points): 2.5 min on 32 vCPUs (Intel Xeon).", "Together these used 3.6 vCPU-hours."]}}